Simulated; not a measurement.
{"film": "amorphous In–Ga oxide (In:Ga = 2:1)", "defect": "one added H", "method": "Plane-wave PAW DFT in VASP 6.6.1, with the potentials In_d, Ga_d_GW, Zn, O and H, at 450 eV, in a periodic amorphous cell of about 72 metal atoms, made self-consistent at the one k-point (¼, ¼, ¼). Each run begins with a rough one in PBEsol, which in a charged cell gives a BRMIX warning, as it starts from neutral atoms. Every run is a single point at a structure that r²SCAN relaxed in our DFT code, in a cell that a learned potential had quenched. A defect's structure is a minimum from a search about one site. It needn't be the lowest there, nor its charge the stable one. The cell has one defect for about 100 O, and a uniform background cancels any charge. Its O are matched to the perfect film's by the least movement, which also names any vacant site, and a distance from the defect is from the nearest of that site and its H. r²SCAN and LAK are meta-GGAs, and HSE06 is a screened hybrid. A quadrupole coupling, as NMR sees it, is C_Q = eQV_zz/h, where V_zz is the largest principal value in size of the electric field gradient at the nucleus, with the atoms at rest and no spin. η is that tensor's asymmetry, from 0 to 1, and near 1 the sign of C_Q means little. Q is 2.85783 for ²H, −25.58 for ¹⁷O, 772 for ¹¹⁵In, 107 for ⁷¹Ga and 122 for ⁶⁷Zn, in mb (Pyykkö, Mol. Phys. 116, 1328, 2018), the last good to 8%. The cores are frozen, so their polarisation is left out. The atoms described are any H, any hydroxyl's O, the nearest metal to any H on metal and, where electrons are trapped, the nearby metal or pair of metals whose spheres gain most s electrons in r²SCAN. Beside an H, those must also match the metals that hold the electrons in our DFT code. If that leaves no O or no metal, the most changed one is added, which is that within 4 Å whose 1s level the defect moves most, up or down. In, Ga and Zn count as bonded to O within 2.65, 2.35 and 2.5 Å, and to H within 2.45, 2.2 and 2.25, and H to O within 1.3.", "film's_making": "The film is modelled by 8 cubic, periodic and stoichiometric cells of 180 atoms, with no surface and no hydrogen of their own. A learned potential cooled each from a melt, at 10 K/ps from 1,900 to 700 K, at no pressure. r²SCAN relaxed the cells to zero pressure, though a cube keeps a shear stress of about 1 GPa, and aged them: it put a vacancy (neutral, and +2) or a proton at each O, or a hydride beside each metal atom, relaxed, undid that and relaxed again, and kept any form that was over 0.04 eV lower with no O–O or metal–metal bond. A wider search can still find lower ones. A sputtered or ALD film isn't made so, and its structure may differ.", "known_errors": "Against PySCF's r²SCAN with all electrons in 11 small molecules, the gradients at In, Ga and Zn were on average 10 to 12% too small with the usual potentials, and 2 to 4% with semicore ones, which free the next s and p shells. With either they were about 4% too small at O, and 3% too large at H. In four cells of amorphous InGaZnO₄, semicore potentials raised In's by 10%, Ga's by 9% and Zn's by 4%. No value here is corrected for that. In five defects' cells with the usual potentials, a cutoff of 600 eV or four k-points moved an element's in r²SCAN by under 1% on average. No larger cell was tried, and no second code has repeated a film.", "lab_check": "Against seven measured couplings of Zn, Ga and O in crystalline oxides and hydroxides, r²SCAN's median miss was 20%, which misses our bar of 15%, LAK's 20% and HSE06's 18%. r²SCAN's were 20 to 26% too small at three Ga, 43% at the one Zn, and up to 17% too large at three O. With semicore potentials, which we tried afterwards, its median miss was 18%. We found none at In or H, or in a film.", "series": "Quadrupole couplings: added H atoms in amorphous In–Ga oxide (In:Ga = 2:1)", "cell": {"name": "cell 1, site 159", "atoms_with_no_defect": "In48 Ga24 O108", "side_Å": 13.25, "film's_density_g/cm³": 6.44}, "charge": "+1", "hydrogen_is": "a hydroxyl", "atoms_within_4_Å_of_the_defect_or_described_below,_by_their_numbers_in_this_cell,_xyz_in_Å": "H 180: 0.00 0.00 0.00; O 147: -0.29 0.86 -0.45; O 133: 0.26 -1.25 0.88; Ga 70: -1.13 0.15 -2.01; Ga 64: 1.09 2.24 -0.38; O 153: 0.11 -1.16 -2.33; In 25: 1.50 -0.18 2.20; O 83: 0.95 1.91 1.63; O 129: 2.91 -0.09 0.57; In 17: -1.34 -1.63 2.31; O 154: -2.86 -0.14 -1.49; O 127: -0.45 0.11 3.21; O 89: 2.18 1.54 -1.90; In 8: -1.13 1.99 2.38; Ga 50: -3.32 0.07 0.28; In 4: 1.14 -3.11 0.85; O 159: -2.92 -1.55 1.06; O 112: -2.94 1.22 1.67; In 2: 1.80 -0.27 -3.20; O 170: 0.00 3.59 -0.94; O 126: -0.76 1.37 -3.39", "about_this_form": ["The film doesn't go back once this defect is undone, so its changes include a lasting rearrangement."], "nuclei": [{"nucleus": "²H of atom 180", "is": "a hydroxyl's H", "neighbours_(and_how_many_O_each_metal_has)": "nearest O at 1.016 and 1.54 Å; its O has Ga at 1.91 Å (4 O), Ga at 1.95 Å (5 O)", "C_Q_MHz": {"r²SCAN": 0.156, "LAK": 0.152, "HSE06": 0.156}, "η": {"r²SCAN": 0.15, "LAK": 0.17, "HSE06": 0.15}}, {"nucleus": "¹⁷O of atom 147", "is": "a hydroxyl's O", "neighbours_(and_how_many_O_each_metal_has)": "Ga at 1.91 Å (4 O), Ga at 1.95 Å (5 O); H at 1.016 Å", "from_the_defect_Å": 1.02, "in_the_perfect_film": "Ga at 1.83 Å (4 O), Ga at 1.88 Å (4 O), In at 2.45 Å (7 O), In at 2.62 Å (6 O)", "moved_from_there_Å": 0.88, "in_the_perfect_film_in_r²SCAN": {"C_Q_MHz": 4.22, "η": 0.46}, "C_Q_MHz": {"r²SCAN": 5.11, "LAK": 4.98, "HSE06": 5.26}, "η": {"r²SCAN": 0.41, "LAK": 0.52, "HSE06": 0.38}}, {"nucleus": "¹¹⁵In of atom 2", "is": "the most changed metal within 4 Å", "neighbours": "O at 2.07, 2.10, 2.18, 2.24 and 2.26 Å; nearest metal Ga at 3.08 Å", "from_the_defect_Å": 3.68, "in_the_perfect_film": "O at 2.10, 2.14, 2.18, 2.21, 2.24 and 2.39 Å; nearest metal Ga at 3.03 Å", "moved_from_there_Å": 0.24, "in_the_perfect_film_in_r²SCAN": {"C_Q_MHz": -144, "η": 0.48}, "C_Q_MHz": {"r²SCAN": 169, "LAK": 166, "HSE06": 181}, "η": {"r²SCAN": 0.36, "LAK": 0.36, "HSE06": 0.36}}], "other_atoms_within_4_Å": {"columns": "the atom (and its neighbours), its distance from the defect in Å, C_Q in MHz in the perfect film in r²SCAN, the same here in r²SCAN, LAK and HSE06, and η here in r²SCAN", "rows": ["O 133 (In3, was In3Ga) 1.54 -2.93 2.20 2.08 2.25 0.97", "Ga 70 (4 O) 2.31 25.7 -19.3 -19.5 -20.1 0.58", "Ga 64 (5 O, was 4 O) 2.52 19.8 10.3 10.3 10.7 0.94", "O 153 (In2Ga) 2.61 4.95 3.70 3.49 3.80 0.86", "In 25 (6 O, was 7 O) 2.67 130 -202 -200 -212 0.34", "O 83 (In2Ga2, was In3Ga) 2.69 3.04 -1.76 -1.70 -1.83 0.65", "O 129 (In2Ga) 2.96 5.18 5.03 4.59 5.34 0.30", "In 17 (5 O) 3.13 121 135 134 142 0.51", "O 154 (Ga3, was InGa2) 3.23 5.54 5.49 5.11 5.72 0.34", "O 127 (In4) 3.24 1.97 1.31 1.16 1.45 0.67", "O 89 (In2Ga2) 3.28 2.35 2.75 2.69 2.75 0.47", "In 8 (5 O, was 6 O) 3.30 266 230 227 239 0.87", "Ga 50 (4 O) 3.33 -9.3 18.3 18.2 18.8 0.69", "In 4 (4 O, was 5 O) 3.42 -223 295 289 311 0.81", "O 159 (In2Ga) 3.47 5.43 5.44 4.97 5.71 0.24", "O 112 (In2Ga) 3.60 5.80 5.93 5.57 6.17 0.26", "O 170 (InGa2) 3.72 -3.85 5.87 5.56 6.07 0.52", "O 126 (In2Ga, was In3) 3.73 5.52 5.31 4.98 5.53 0.64"]}, "run_times": ["r²SCAN ground state, with core levels and field gradients, in VASP, 2 runs (180 to 181 atoms): 891 to 1,201 s each on 16 vCPUs (AMD EPYC).", "LAK ground state, with core levels and field gradients, in VASP (181 atoms): 826 s on 16 vCPUs (Intel Xeon).", "HSE06 ground state, with core levels and field gradients, in VASP (181 atoms): 3,743 s on 16 vCPUs (AMD EPYC)."]}